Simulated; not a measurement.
{"material": "amorphous SiO₂/largely crystalline HfO₂ with an oxide layer of 75% Y and 25% La", "family": "dipole layers between amorphous silica and largely crystalline hafnia", "design": {"dopant": "Y", "codopant": "La", "share": 25}, "added_cations_1e14_per_cm2": {"La": 1.81, "Y": 5.44}, "method": "Learned potentials made this structure. NEP89 quenched the two films, and PET-MAD relaxed them, and then, with every mass set to 25 u, melted the middle of the stack at 5000 K, held it at 3200 K for 4.5 ps, cooled it to 1400 K in 9 ps and then to 100 K, and relaxed it. r²SCAN at 500 eV (PAW, Γ point, dipole correction) then relaxed it for up to 12 steps, towards 0.12 eV/Å. Atoms tagged 0 stayed where the potentials put them, and those tagged 2 moved as one body. The undoped stacks' and crystalline oxides' values were calculated beforehand in the DFT code, with the same PAW files. A threshold shift is the vacuum step of a blank, which is the same stack with a layer of HfO₂, less this stack's.", "check_against_measurements": "This method missed its check: for six elements, differences between mean shifts were 0.32 V off, where 0.25 was allowed and predicting no change gives 0.44. That supports a large change's direction, and not its size. The other quantities are unchecked. Measured with Y alone, in other stacks: −0.14 V for 0.1 nm of its oxide, and −0.22 V for 0.7 nm (Zheng et al., IEEE Transactions on Electron Devices, 2022).", "limits": "There is no silicon channel, gate metal or fixed charge, and the layer was put at the interface by hand. The potentials have no explicit long-range electrostatics. PET-MAD's energies favour large dipoles more than r²SCAN's do, so it probably exaggerates differences between layers. The slab's free faces can set its gap. The melt's height is fixed by an assumed volume for each oxide, which the added thickness mostly repeats.", "note": "This is one small glass. Its step scatters from glass to glass by 0.6 to 1.2 V, depending on the layer, so only the mean of many is a prediction. A state's shares are as the DFT code divides it among the atoms, and another division would give other shares.", "zero_of_the_shifts": "The blank only adds HfO₂ to HfO₂, which should shift nothing, yet its vacuum step lies 0.26 ± 0.05 V from that of the stack with no layer, for an unknown cause. So the zero of these shifts is unsure by about that much, and those from the blank were mostly more negative than the measured ones.", "threshold_shift_of_all_cells_V": {"mean": -0.357, "standard_error": 0.072, "cells": 128, "mean_from_the_stack_with_no_layer": -0.092}, "r2SCAN": {"vacuum_step_hafnia_less_silica_eV": -0.175, "slab_gap_eV": 3.791, "highest_filled_state_shares": {"Si": 0.0, "O": 0.96, "Hf": 0.04, "Y": 0.0, "La": 0.0}, "lowest_empty_state_shares": {"Si": 0.0, "O": 0.47, "Hf": 0.45, "Y": 0.07, "La": 0.0}, "threshold_shift_V": -2.227, "largest_force_left_eV_per_angstrom": 0.069, "dopants": {"La": {"effective_coordination_number": 5.81, "oxygen_bond_angstrom": 2.476, "share_of_its_oxygens_on_Si": 0.75, "share_of_its_oxygens_on_Hf": 0.42}, "Y": {"effective_coordination_number": 5.29, "oxygen_bond_angstrom": 2.273, "share_of_its_oxygens_on_Si": 0.47, "share_of_its_oxygens_on_Hf": 0.63}}, "Si_O_Si_bridges": 38, "oxygens_on_one_Si": 20, "O_O_bonds": 0}, "structure_from_the_learned_potentials": {"cell_angstrom": [10.5, 10.5, 29.0], "elements": "Si O O O O O Si Si Si O O Si O O O O Si O Si O O Si Si O O O Si O O Si O O Si Si O Si O Si O O Si Si Si O O O O O Si O O O O O O O O O Si O O O Si O Si O Si O O O Si O Hf Hf Hf O O O O O O O O O O O O Hf Hf Hf O O Hf Hf Hf O Hf Hf O Hf Hf O O O O O Hf O O O Hf Hf O Hf O O O Hf O Hf O O O O O O O O Hf O O O O O O Hf Hf Hf O Hf O O O O O O Y Y O Y Y O O O Y Y La La O O O O O O", "tags": "11100010111010010101100000010100011110001100100101010010101101101001010122221122211221111112112221212121112211112111221221111222221221212221112211111111111111111111", "positions_angstrom": [[9.836, 6.48, 10.803], [9.047, 5.502, 9.736], [7.374, 1.898, 9.466], [1.648, 9.165, 5.494], [3.771, 7.743, 5.116], [7.476, 1.032, 5.757], [5.92, 3.53, 12.864], [8.667, 5.42, 8.171], [3.719, 3.181, 14.891], [2.766, 9.446, 11.081], [0.809, 6.039, 11.145], [5.131, 8.196, 5.903], [1.42, 0.433, 12.919], [7.151, 5.95, 8.051], [3.136, 3.356, 7.06], [8.971, 6.235, 12.197], [9.757, 3.975, 6.148], [9.658, 8.095, 10.482], [4.71, 3.02, 7.032], [5.574, 5.106, 12.87], [2.115, 3.949, 9.42], [0.182, 9.459, 6.11], [2.316, 7.725, 5.813], [6.136, 0.165, 7.78], [9.752, 8.157, 5.773], [8.655, 4.036, 7.337], [6.038, 0.501, 6.22], [3.416, 7.016, 12.376], [9.465, 2.635, 5.343], [1.943, 3.094, 10.865], [4.958, 1.707, 6.094], [1.26, 6.576, 5.394], [10.224, 6.617, 5.958], [3.811, 8.237, 11.354], [3.929, 0.18, 13.001], [5.837, 2.269, 9.937], [3.123, 4.64, 14.524], [5.891, 5.716, 7.062], [1.317, 1.88, 8.361], [0.708, 3.971, 6.865], [6.828, 0.335, 9.214], [8.715, 10.38, 16.031], [0.189, 0.71, 8.52], [9.818, 6.382, 7.53], [5.55, 0.66, 10.264], [0.458, 9.828, 7.686], [9.933, 0.17, 5.394], [5.602, 3.277, 11.173], [9.016, 1.282, 6.111], [2.719, 1.63, 10.886], [6.062, 6.858, 5.888], [10.281, 0.233, 10.029], [9.345, 1.273, 7.731], [4.539, 5.926, 7.953], [3.77, 7.391, 9.858], [2.402, 7.455, 7.423], [8.637, 10.218, 11.984], [9.585, 5.311, 5.22], [2.709, 0.353, 11.91], [4.808, 2.715, 13.74], [4.741, 8.423, 7.474], [5.334, 8.6, 11.694], [9.07, 7.062, 13.576], [5.104, 2.772, 8.576], [9.141, 9.618, 10.566], [5.697, 9.625, 5.397], [1.774, 3.389, 7.93], [0.458, 2.963, 11.428], [5.662, 4.224, 6.462], [9.325, 0.842, 14.849], [3.788, 7.325, 8.23], [7.865, 9.674, 9.53], [4.41, 4.591, 23.444], [7.91, 9.844, 23.462], [6.16, 1.927, 22.347], [7.91, 0.812, 22.07], [2.765, 7.091, 20.144], [4.383, 8.798, 18.474], [6.161, 8.549, 23.831], [4.411, 3.338, 21.859], [7.914, 8.593, 21.876], [9.234, 8.81, 16.051], [6.616, 5.274, 15.947], [6.158, 5.738, 23.876], [6.156, 0.492, 23.883], [6.558, 10.49, 18.376], [6.245, 1.544, 20.264], [0.948, 7.783, 19.576], [4.504, 6.804, 19.073], [7.506, 7.119, 15.898], [6.988, 7.984, 17.671], [4.41, 0.811, 22.062], [0.096, 5.539, 17.22], [5.605, 9.466, 16.906], [4.409, 9.845, 23.459], [0.909, 0.812, 22.062], [0.91, 4.592, 23.449], [7.69, 1.581, 18.874], [4.412, 8.591, 21.875], [0.757, 8.253, 15.656], [7.908, 4.591, 23.447], [1.137, 9.701, 19.27], [2.66, 0.495, 23.88], [1.33, 2.433, 18.22], [6.332, 5.558, 19.041], [8.751, 6.247, 17.537], [2.661, 7.181, 22.356], [9.656, 3.299, 23.822], [9.486, 1.635, 20.07], [1.155, 10.29, 15.907], [5.569, 4.364, 17.5], [0.826, 1.038, 19.628], [9.663, 8.551, 23.832], [7.748, 6.95, 19.208], [9.876, 3.771, 16.725], [6.083, 7.74, 20.204], [7.91, 6.066, 22.064], [9.659, 1.93, 22.351], [4.471, 3.253, 16.308], [9.661, 7.182, 22.357], [2.662, 5.74, 23.877], [1.153, 6.14, 15.621], [0.745, 7.601, 17.63], [9.584, 7.238, 20.138], [3.941, 4.48, 18.956], [2.661, 3.3, 23.814], [0.905, 3.339, 21.865], [9.661, 0.494, 23.884], [2.66, 1.928, 22.345], [7.909, 3.339, 21.862], [1.008, 5.218, 18.964], [9.66, 5.74, 23.877], [0.911, 6.064, 22.063], [2.558, 1.858, 20.287], [0.91, 8.59, 21.875], [2.823, 0.001, 14.768], [0.91, 9.846, 23.458], [6.16, 7.182, 22.355], [6.159, 3.297, 23.816], [2.253, 3.764, 19.495], [7.093, 3.018, 17.655], [8.943, 5.918, 14.787], [4.411, 6.064, 22.058], [2.66, 8.552, 23.829], [0.006, 7.755, 13.783], [5.678, 8.014, 15.368], [9.947, 1.51, 12.738], [5.271, 9.981, 20.139], [7.766, 7.947, 13.899], [8.266, 3.789, 15.223], [4.246, 5.382, 11.182], [7.127, 10.273, 15.689], [2.778, 4.058, 11.862], [9.1, 0.74, 17.393], [0.46, 1.976, 16.077], [3.952, 6.633, 14.985], [6.396, 9.81, 13.251], [1.006, 5.034, 13.272], [2.494, 2.095, 15.015], [4.382, 6.258, 17.166], [7.371, 2.988, 13.293], [4.368, 0.106, 15.915], [10.246, 3.2, 14.159], [2.68, 8.432, 14.934]]}, "structure_after_r2SCAN": {"cell_angstrom": [10.5, 10.5, 29.0], "elements": "Si O O O O O Si Si Si O O Si O O O O Si O Si O O Si Si O O O Si O O Si O O Si Si O Si O Si O O Si Si Si O O O O O Si O O O O O O O O O Si O O O Si O Si O Si O O O Si O Hf Hf Hf O O O O O O O O O O O O Hf Hf Hf O O Hf Hf Hf O Hf Hf O Hf Hf O O O O O Hf O O O Hf Hf O Hf O O O Hf O Hf O O O O O O O O Hf O O O O O O Hf Hf Hf O Hf O O O O O O Y Y O Y Y O O O Y Y La La O O O O O O", "tags": "11100010111010010101100000010100011110001100100101010010101101101001010122221122211221111112112221212121112211112111221221111222221221212221112211111111111111111111", "positions_angstrom": [[9.838, 6.558, 10.749], [9.024, 5.548, 9.735], [7.366, 1.932, 9.471], [1.648, 9.165, 5.494], [3.771, 7.743, 5.116], [7.476, 1.032, 5.757], [5.999, 3.68, 12.748], [8.667, 5.42, 8.171], [3.73, 3.596, 14.792], [2.657, 9.575, 11.012], [0.847, 6.183, 10.992], [5.131, 8.196, 5.903], [1.339, 0.727, 12.772], [7.151, 5.95, 8.051], [3.136, 3.356, 7.06], [9.067, 6.277, 12.193], [9.757, 3.975, 6.148], [9.595, 8.169, 10.501], [4.71, 3.02, 7.032], [5.77, 5.265, 12.625], [2.105, 4.061, 9.352], [0.182, 9.459, 6.11], [2.316, 7.725, 5.813], [6.136, 0.165, 7.78], [9.752, 8.157, 5.773], [8.655, 4.036, 7.337], [6.038, 0.501, 6.22], [3.292, 7.165, 12.351], [9.465, 2.635, 5.343], [1.897, 3.217, 10.782], [4.958, 1.707, 6.094], [1.26, 6.576, 5.394], [10.224, 6.617, 5.958], [3.685, 8.357, 11.298], [3.878, 0.479, 12.816], [5.816, 2.279, 9.933], [3.248, 5.053, 14.286], [5.891, 5.716, 7.062], [1.317, 1.88, 8.361], [0.708, 3.971, 6.865], [6.836, 0.365, 9.203], [8.629, 10.806, 15.795], [0.189, 0.71, 8.52], [9.818, 6.382, 7.53], [5.56, 0.667, 10.259], [0.458, 9.828, 7.686], [9.933, 0.17, 5.394], [5.539, 3.277, 11.149], [9.016, 1.282, 6.111], [2.672, 1.762, 10.706], [6.062, 6.858, 5.888], [10.293, 0.263, 10.024], [9.345, 1.273, 7.731], [4.539, 5.926, 7.953], [3.709, 7.442, 9.841], [2.402, 7.455, 7.423], [8.557, 10.399, 11.905], [9.585, 5.311, 5.22], [2.611, 0.53, 11.772], [4.922, 3.036, 13.792], [4.741, 8.423, 7.474], [5.204, 8.713, 11.618], [9.055, 7.311, 13.44], [5.104, 2.772, 8.576], [9.12, 9.703, 10.563], [5.697, 9.625, 5.397], [1.774, 3.389, 7.93], [0.378, 3.114, 11.215], [5.662, 4.224, 6.462], [9.286, 1.249, 14.647], [3.788, 7.325, 8.23], [7.888, 9.713, 9.471], [4.31, 5.287, 23.089], [7.811, 10.54, 23.107], [6.06, 2.623, 21.992], [7.81, 1.508, 21.715], [2.635, 7.714, 19.823], [4.286, 9.338, 18.21], [6.062, 9.245, 23.476], [4.312, 4.034, 21.504], [7.814, 9.289, 21.522], [9.138, 9.243, 15.765], [6.505, 5.696, 15.703], [6.058, 6.434, 23.522], [6.057, 1.188, 23.528], [6.494, 11.005, 18.106], [6.134, 2.203, 19.887], [0.832, 8.382, 19.216], [4.414, 7.338, 18.877], [7.397, 7.521, 15.697], [6.9, 8.465, 17.419], [4.31, 1.507, 21.707], [-0.037, 6.043, 16.882], [5.533, 9.94, 16.669], [4.31, 10.541, 23.104], [0.81, 1.508, 21.708], [0.81, 5.288, 23.095], [7.628, 2.119, 18.564], [4.313, 9.287, 21.521], [0.684, 8.751, 15.355], [7.809, 5.287, 23.093], [1.035, 10.294, 18.899], [2.56, 1.191, 23.525], [1.224, 2.985, 17.92], [6.238, 6.042, 18.862], [8.616, 6.694, 17.349], [2.562, 7.877, 22.002], [9.557, 3.995, 23.468], [9.404, 2.262, 19.743], [1.089, 10.753, 15.69], [5.487, 4.887, 17.321], [0.739, 1.614, 19.34], [9.563, 9.247, 23.478], [7.656, 7.454, 18.988], [9.802, 4.232, 16.493], [5.991, 8.32, 19.895], [7.811, 6.762, 21.709], [9.56, 2.626, 21.996], [4.285, 3.709, 16.294], [9.562, 7.878, 22.003], [2.562, 6.436, 23.522], [1.249, 6.615, 15.38], [0.592, 8.121, 17.295], [9.489, 7.896, 19.822], [3.797, 5.124, 18.749], [2.562, 3.996, 23.46], [0.806, 4.035, 21.51], [9.562, 1.19, 23.529], [2.56, 2.624, 21.991], [7.81, 4.035, 21.507], [0.853, 5.781, 18.628], [9.56, 6.436, 23.522], [0.812, 6.76, 21.708], [2.478, 2.465, 19.952], [0.811, 9.286, 21.521], [2.775, 0.487, 14.594], [0.81, 10.542, 23.103], [6.061, 7.878, 22.001], [6.059, 3.993, 23.462], [2.105, 4.359, 19.194], [7.061, 3.529, 17.286], [8.996, 6.317, 14.778], [4.312, 6.76, 21.704], [2.56, 9.248, 23.475], [-0.069, 8.125, 13.533], [5.583, 8.492, 15.102], [9.757, 1.856, 12.578], [5.144, 10.628, 19.811], [7.684, 8.121, 13.647], [8.157, 4.155, 15.1], [4.202, 5.506, 11.22], [7.05, 10.716, 15.421], [2.74, 4.128, 11.818], [9.003, 1.178, 17.151], [0.394, 2.422, 15.842], [3.766, 7.108, 14.874], [6.289, 10.03, 13.083], [1.035, 5.312, 13.174], [2.439, 2.582, 14.781], [4.383, 6.781, 16.964], [7.455, 3.12, 13.119], [4.296, 0.634, 15.752], [10.183, 3.579, 13.97], [2.61, 8.94, 14.679]]}, "run_times": ["melt and quench of 2 cells with the learned potential PET-MAD, 64 runs (164 atoms): 2,254 to 5,238 s each on 4 vCPUs (AMD EPYC, Intel Xeon).", "r²SCAN relaxation, 128 runs (164 atoms): 128 to 759 s each on 16 vCPUs (AMD EPYC, Intel Xeon).", "HSE06 single point, 4 runs (164 atoms): 476 to 512 s each on 16 vCPUs (AMD EPYC)."]}